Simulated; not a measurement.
{"formula": "InV4Se8", "space_group": "R-3m", "property": "Bader charges", "method": {"name": "r²SCAN, with Bader's analysis of the density", "program": "our DFT code", "known_error": "In our tests on over 100 crystals, our DFT code's and VASP's mean charges of an element differed by 0.01 e in the median, and by about 0.3 e at most, in perchlorates, where our DFT code's match a calculation with all the electrons."}, "notes": ["Sites are numbered by element in the order of the structure's list, and are given only where an element's atoms differ by 0.05 e or more.", "A Bader charge is not an oxidation state: in a salt it's usually smaller, and in an alloy it also counts how the atoms share the space.", "Our own script averages the atoms' charges, and gives any maximum of the density on a bond between two like atoms of a non-metal or metalloid to those atoms.", "Electrons between the atoms, as in an electride, count as an atom's unless the density has a maximum there.", "The remaining notes are on the crystal's structure and ground state.", "Without a U, r²SCAN can turn an insulating sulfide or selenide with moments into a metal, as r²SCAN did GaV₄S₈ in our tests, though most such metals had no gap in HSE06 either.", "r²SCAN can give a metal moments that are too large, or that the real one lacks, and can choose the wrong order."], "caution": "The crystal's structure or ground state is in some doubt; see the notes after the results.", "structure": {"cell": {"a": 7.182, "c": 19.974}, "sites": [["In", "3a", 0, 0, 0], ["V", "3b", 0, 0, 0.5], ["V", "9d", 0.5, 0, 0.5], ["Se", "6c", 0, 0, 0.2404], ["Se", "18h", 0.1673, 0.8327, 0.5741]], "relaxed_in": "r²SCAN", "starting_structure": "a calculated one from the Alexandria database"}, "values": {"mean_charges_e": {"In": 1.22, "V": 1.4, "Se": -0.85}, "charges_of_unlike_sites_e": {"V1": 1.35, "V2": 1.41, "Se1": -0.8, "Se2": -0.87}, "mean_basin_volumes_Å3": {"In": 18.0, "V": 10.4, "Se": 29.7}}, "ground_state": {"method": "r²SCAN", "program": "our DFT code", "energy_above_hull_meV_per_atom": 94, "magnetic_order": "antiferromagnetic"}, "notes_on_the_results": {"notes": ["The remaining notes are on the crystal's structure and ground state.", "The crystal's relaxation moved far from the starting structure.", "The crystal lies 94 meV per atom above another structure of this formula, one built by analogy with a form of GaV₄Se₈, in space group Imm2."]}, "run_times": {"this_property": ["Our DFT code, r²SCAN single point with Bader charges (26 atoms, 200 k-points, spin-polarised): 63 s on 16 vCPUs (AMD EPYC)."]}}